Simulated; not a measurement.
{"formula": "MoO3", "space_group": "P2_1/m", "property": "band gap under pressure", "method": {"name": "r²SCAN+rVV10, from cells of slightly less and more volume with the shape and atoms relaxed, at 0 K", "program": "dft", "known_error": "In our tests of r²SCAN on nine mostly stiff crystals without moments, the gap's dE/d ln V was on average 1.0 eV from the measured one and its dE/dP 7 meV per GPa, though a soft crystal's error per GPa can be many times that."}, "notes": ["Its molecules, chains or layers are only weakly bound to one another, so the modulus, and any slope per GPa, is rough.", "The remaining notes are on the crystal's structure and ground state.", "The gap in r²SCAN+rVV10 is typically 20 to 30% too narrow, by our tests."], "caution": "Some of these results are doubtful; see the notes after them.", "structure": {"cell": {"a": 3.906, "b": 3.677, "c": 7.077, "beta": 103.55}, "sites": [["Mo", "2e", 0.1672, 0.25, 0.2102], ["O", "2e", 0.2275, 0.25, 0.4517], ["O", "2e", 0.5961, 0.25, 0.1778], ["O", "2e", 0.9438, 0.25, 0.8674]], "relaxed_in": "r²SCAN+rVV10", "starting_structure": "a calculated one from the Materials Project"}, "values": {"gap_slope_with_pressure_meV_per_GPa": -16.7, "gap_slope_with_log_volume_eV": 0.69, "least_direct_gap_slope_with_log_volume_eV": 1.29, "hydrostatic_bulk_modulus_GPa": 41.3}, "ground_state": {"method": "r²SCAN+rVV10", "program": "dft", "energy_above_hull_meV_per_atom": 24, "band_gap_eV": 2.33, "magnetic_order": "none"}, "notes_on_the_results": {"notes": ["With 2% less and more volume (steps of 0.02 in ln V), and the shape and atoms relaxed, the pressure changes by +0.93 and −0.72 GPa, which is a bulk modulus of 41.3 GPa. Each 1% of volume changes a by 0.12%, b by 0.00% and c by 0.85%, and the angles too.", "The r²SCAN+rVV10 gap changes by −10 meV when squeezed and by +18 meV when stretched, so dE/d ln V is 0.69 eV and dE/dP is −16.7 meV per GPa. The two sides differ, so that slope is rough.", "The least direct gap changes by −24 meV when squeezed and by +28 meV when stretched, so its dE/d ln V is 1.29 eV and its dE/dP is −31.3 meV per GPa.", "A slope of under 1 eV in the volume is within the method's error, so even its sign is unsure.", "The remaining notes are on the crystal's structure and ground state.", "The crystal lies 24 meV per atom above another structure of this formula, in space group P2_1/c."]}, "run_times": {"this_property": ["r²SCAN+rVV10 relaxation in a fixed cell, 7 runs (8 atoms, 384 k-points): from 7 s (1 step) to 48 s (5 steps) on 16 vCPUs, summing to 3.6 min.", "r²SCAN+rVV10 single point with band energies, 3 runs (8 atoms, 90 k-points, bands at 97 k-points): 14 to 16 s each on 4 vCPUs (AMD EPYC), summing to 46 s.", "Together these used 61 vCPU-minutes."]}}